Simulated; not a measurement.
{"formula": "Ba2TiS4", "space_group": "Pnma", "property": "point defect", "of": {"defect": "interstitial Ti"}, "method": {"name": "r²SCAN+rVV10 supercell at one k-point, searched from several starting structures in PBEsol, corrected for its size, and set against HSE06's band edges", "program": "VASP 6.6.1, with our DFT code for the band edges and the permittivity, our DFT code for the search for higher spins, and pydefect 0.10.1 for the correction"}, "notes": ["Charges from +4 to −2 were calculated, in a supercell of 56 atoms whose images lie 11.4 Å apart. There, at one mean-value k-point, away from Γ, VASP relaxed 27 defect structures with PBEsol, and then, with r²SCAN+rVV10, the best at each charge that the defect held. A relaxation stops, often at its first step in the second functional, once it is predicted to gain under 4 meV more in the first or 8 meV in the second, and that gain is counted. One that runs out of steps may have up to 50 meV left. The size correction (after Kumagai and Oba) uses a static permittivity of 12 to 20 by axis.", "The remaining notes are on the crystal's structure and ground state.", "The gap in r²SCAN+rVV10 is typically 20 to 30% too narrow, by our tests."], "caution": "Some of these results are doubtful; see the notes after them.", "structure": {"cell": {"a": 9.083, "b": 6.815, "c": 12.329}, "sites": [["Ba", "4c", 0.0246, 0.25, 0.1734], ["Ba", "4c", 0.367, 0.25, 0.9168], ["Ti", "4c", 0.2721, 0.25, 0.5737], ["S", "4c", 0.0187, 0.25, 0.9067], ["S", "4c", 0.1927, 0.25, 0.4009], ["S", "8d", 0.1672, 0.5096, 0.6503]], "relaxed_in": "r²SCAN+rVV10", "starting_structure": "a measured one from the Crystallography Open Database"}, "values": {"host_band_gap_eV": 2.96, "stable_charges": [4, 3, 2, 1, -1], "transition_levels": [{"charges": "+4/+3", "above_valence_band_eV": 0.54, "below_conduction_band_eV": 2.42}, {"charges": "+3/+2", "above_valence_band_eV": 1.21, "below_conduction_band_eV": 1.74}, {"charges": "+2/+1", "above_valence_band_eV": 2.07, "below_conduction_band_eV": 0.89}, {"charges": "+1/-1", "above_valence_band_eV": 2.52, "below_conduction_band_eV": 0.44}], "formation_energy_with_fermi_level_at_valence_band_top_eV": {"+4": -2.38, "+3": -1.85, "+2": -0.63, "+1": 1.43, "0": 4.16, "-1": 6.47, "-2": 9.73}, "formation_energy_with_fermi_level_in_mid_gap_eV": 2.32, "growth_for_these_energies": {"favours_the_defect": "most", "chemical_potentials_from_elements_at_0_K_eV": {"Ti": -1.96}, "in_equilibrium_with": ["solid Ba₃TiS₅ from the Materials Project", "solid BaTi₁₂S₁₆ (structure by analogy)"]}, "opposite_growth": {"chemical_potentials_from_elements_at_0_K_eV": {"Ti": -4.68}, "in_equilibrium_with": ["solid Ba₃TiS₅ from the Materials Project", "solid BaS₃ from the Materials Project"], "adds_to_formation_energy_eV": 2.72}, "unpaired_electrons": {"+4": 0, "+3": 1, "+2": null, "+1": null, "-1": 1}, "capture_of_a_carrier": {"charge_before": 3, "captures": "electron", "zero_phonon_line_eV": 1.74, "relaxation_energy_eV": 0.43, "mean_phonon_energy_meV": 33, "huang_rhys_factor": null, "classical_barrier_to_nonradiative_capture_eV": null, "emission_peak_if_radiative_eV": 1.32, "emission_width_at_300_K_eV": 0.37}}, "ground_state": {"method": "r²SCAN+rVV10", "program": "our DFT code", "energy_above_hull_meV_per_atom": 0, "magnetic_order": "none"}, "notes_on_the_results": {"notes": ["From another starting structure this defect rearranged the whole cell, so a lower form exists, its energies are upper limits, and its levels may be wrong.", "Aligned by the mean electrostatic potential, HSE06's valence-band top lies 0.33 eV below r²SCAN+rVV10's, and its conduction-band bottom 0.26 eV above r²SCAN+rVV10's, whose gap is 2.37 eV with the supercell's settings. Unless it is said below, a deep level stays put while those edges move, so its depth changes by that edge's shift.", "The level (+1/−1) takes more than one electron at once (negative U), and there the charge 0 lies 0.21 eV higher.", "At a charge of +4, it has 5 S at 2.12 to 2.42 Å, and one Ti atom has moved 1.8 Å off its site. At a charge of +3, with one unpaired electron and 69% of the atoms' spin on one Ti, it has 5 S at 2.29 to 2.61 Å and 1 Ti at 2.70 Å, and one Ba atom has moved 1.2 Å away from it. At a charge of +2, with two unpaired electrons and 73% of the atoms' spin on one Ti, it has 5 S at 2.34 to 2.67 Å and 1 Ti at 2.72 Å, and one Ba atom has moved 1.2 Å away from it. At a charge of +1, with one unpaired electron and 62% of the atoms' spin on one Ti, it has 5 S at 2.31 to 2.57 Å and 1 Ti at 2.64 Å, and one Ba atom has moved 1.2 Å away from it. At a charge of −1, with one unpaired electron and 73% of the atoms' spin on two Ti, it has 3 S at 2.31 Å and 1 Ti at 2.76 Å.", "From its element at 0 K, whatever else that would form, it costs 1.96 eV less.", "Where a closed shell's last filled and first empty orbitals lay close in energy and were at least partly localised, our DFT code relaxed it in r²SCAN+rVV10 both without spin and as a triplet. For the charge of −2, where they lay 0.15 eV apart, the triplet was then relaxed in VASP too, and there it lies 0.07 eV higher than the closed shell once the spread carriers have moved with the band edges (0.18 eV lower before). So the spin at −2 is unsure in r²SCAN+rVV10. No state with opposed spins and no net moment was sought.", "At a charge of +3 the defect can capture an electron from the conduction-band bottom, which frees 1.74 eV. The atoms then move, by 3.2 amu^½ Å in mass-weighted distance, and give 0.43 eV to phonons, so the emission peaks at 1.32 eV. Of that relaxation, 0.21 eV is the correction for the cell's size, mostly for the ions' polarisation beyond it. The motion and its forces are only those within the cell. By the forces that set off that motion, the phonons' mean energy is 33 meV. That makes the band 0.28 eV wide at half its height in the cold, and 0.37 eV at 300 K. The classical barrier to capture and the Huang–Rhys factor are too sensitive to the small forces that were left on the initial structure to be given. Any error in HSE06's gap passes into these energies. Stiff modes rule the phonons' mean energy, so a Huang–Rhys factor made from it would be a lower bound. This isn't the light of a transition within Ti's own d or f shells, which wasn't calculated. In our tests in GaN, this method's emission peaks were 0.15 to 0.9 eV too low.", "At a charge of +4 at least one starting structure didn't settle, or rearranged the whole cell, and is left out. Where Ti has a partly filled d or f shell, its levels are less sure, since r²SCAN misplaces such a shell. The spin isn't settled, since with no unpaired electrons the charge of +2 lies only about 0.04 eV higher than with two; and with three unpaired electrons the charge of +1 lies only about 0.11 eV higher than with one. At a charge of −2, besides the usual starting structures, two of the structures began with this Ti in the void that it takes at a charge of 0, and one in another void that was used for the positive charges. At least one such run didn't settle, or rearranged the whole cell, and is left out. No such starting structure gave a lower state that holds its charge.", "With the Fermi level less than 0.62 eV above the valence-band top its energy is below zero, so it would form until it had pushed the Fermi level back.", "The size correction reaches 2.0 eV, so the energy at a charge of +4 is less sure. Each charge's spin was chosen at a k-point that splits degenerate levels, and in PBEsol unless another came close there or a triplet was run as above, so a higher one may be the true one. Only its likeliest places were calculated, so a lower one may have been missed. Only the nearest neighbours are listed, so longer bonds may be left out. HSE06 often makes so wide a gap too narrow, by a few tenths of an eV or, in the widest, by over 2 eV, so levels may lie further from one edge or both than is given, and one just inside the true gap may be missed. The edges' error also passes into the formation energies of charged states, and of those with a shallow or localised carrier.", "The remaining notes are on the crystal's structure and ground state.", "Learned potentials relaxed some other structures of this formula and put them higher, and DFT didn't calculate them, so one may still be lower."], "on_the_method": {"known_error": "This sort of defect wasn't checked systematically, but donors' levels deeper than 0.1 eV were 0.4 eV from measured ones on average, and anion vacancies' 0.6 eV; formation energies were 0.5 eV off for Schottky and Frenkel pairs, nearly all in halides, and a like calculation of neutral oxygen vacancies was 0.8 eV off."}}, "run_times": {"this_property": ["Our DFT code, r²SCAN single point (28 atoms, 18 k-points): 20 s on 4 vCPUs (AMD EPYC).", "Our DFT code, r²SCAN single point (28 atoms, 48 k-points): 13 s on 16 vCPUs (AMD EPYC).", "Our DFT code, r²SCAN single point with band energies, 2 runs (28 atoms, 18 k-points): 13 s (bands at 19 k-points) and 23 s (bands at 44 k-points) on 16 vCPUs (AMD EPYC).", "Our DFT code, HSE06 single point with band energies (28 atoms, 18 k-points, bands at 1 k-point): 3.7 min on 32 vCPUs (AMD EPYC).", "Our DFT code, r²SCAN single point with band energies (28 atoms, 32 k-points, bands at 4 k-points): 14 s on 16 vCPUs (AMD EPYC).", "Our DFT code, r²SCAN DFPT Γ-point phonons, permittivity and Born charges with their ground state (28 atoms, 24 k-points, further k-points of its own for the field's response): 1.8 min on 16 vCPUs (AMD EPYC).", "pydefect, finite-size charge corrections, 35 runs: 2 to 7 s each on 4 vCPUs, summing to 83 s.", "Our DFT code, r²SCAN+rVV10 relaxation of a supercell's atoms, to compare its spins, 2 runs (57 atoms, 1 k-point): 2.0 min (2 steps) and 6.3 min (spin-polarised, 4 steps) on 4 vCPUs (Intel Xeon).", "Its runs, timed or not, include those on the perfect crystal, and any on an element, but not those behind its hull of competing phases."]}}